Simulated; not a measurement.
{"formula": "TaVPt2", "space_group": "P4/mmm", "property": "magnetic moments under pressure", "method": {"name": "r²SCAN, from cells of slightly less and more volume with the shape and atoms relaxed, at 0 K", "program": "dft", "known_error": "In our tests of r²SCAN on three strongly magnetic metals, the net moment's fall with pressure was within 12% of the measured one in two of them, but three times too small in YFe₂, and in 29 crystals whose d ln m/d ln V was 1 or more, another meta-GGA found no magnetic order in half, and typically differed by a factor of two in the rest."}, "notes": ["The values leave out spin–orbit coupling."], "caution": "The crystal's structure or ground state is in some doubt; see the notes after the results.", "structure": {"cell": {"a": 3.886, "c": 4.018}, "sites": [["Ta", "1a", 0, 0, 0], ["V", "1c", 0.5, 0.5, 0], ["Pt", "2e", 0, 0.5, 0.5]], "relaxed_in": "r²SCAN", "starting_structure": "a calculated one from the Alexandria database"}, "values": {"log_moment_slope_with_log_volume": 5.82, "hydrostatic_bulk_modulus_GPa": 240}, "ground_state": {"method": "r²SCAN", "program": "dft", "energy_above_hull_meV_per_atom": 19, "magnetic_order": "antiferromagnetic"}, "notes_on_the_results": {"notes": ["With 2% less and more volume (steps of 0.02 in ln V), and the shape and atoms relaxed, in the same magnetic order, the pressure changes by +4.98 and −4.63 GPa, which is a bulk modulus of 240 GPa. Each 1% of volume changes a by 0.37% and c by 0.26%.", "The integral of the spin density's size, which is 0.34 μB per atom, changes by −13.87% when squeezed and by +9.42% when stretched, so d ln m/d ln V is 5.82.", "The remaining notes are on the crystal's structure and ground state.", "Only some starts reach its moments, and DFT often gives such a metal moments that the real one lacks, so this one's may not be real."]}, "run_times": {"this_property": ["r²SCAN relaxation in a fixed cell, 7 runs (8 atoms, 9×9×9 k-mesh, spin-polarised, 1 step): 13 to 22 s each on 16 vCPUs, summing to 1.8 min."]}}